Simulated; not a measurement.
{"material": "WSSe on HfSe₂", "family": "stacked monolayers of transition-metal dichalcogenides", "design": {"first": "HfSe2", "second": "WSSe"}, "what": "The band offsets of one monolayer on another. The barrier for an electron is the second sheet's conduction edge less the first's, and for a hole the first's valence edge less the second's. Where a sheet's two faces are of different elements, the one named last faces the other sheet. A polar sheet's free structure may be given either way up. No sheet's stability was tested. Structures are Cartesian, in Å.", "method": "Each free sheet is relaxed in r²SCAN+rVV10 within its structure type, after a rough relaxation in PBEsol. Its band edges against the vacuum are HSE06's, with r²SCAN's shift by spin–orbit coupling. A slightly strained common cell, relaxed in r²SCAN+rVV10, adds the dipole that joining makes. It stands for a twisted or incommensurate stack, on which the spacing and binding depend. The sheets' mixing of states and screening of each other are left out, as are excitons, and an alloy is one ordered cell. All is in VASP, without spin polarisation.", "check_against_measurements": {"summary": "Five measured barriers for electrons, all between dichalcogenides of Mo, W or Pt, were missed by 0.07 eV on average, and the difference between two that share a sheet by 0.13 eV, against 0.29 for predicting no change. Three are differences of excitons' energies that neglect their binding, so are probably too small (Baranowski 2017, Catanzaro 2023, Zhao 2024), one is converted from a valence offset (Li 2021, with Goryca 2019's gaps), and the only one from tunnelling spectra was missed by 0.26 eV (Zhang 2025). No polar sheet, no sheet of Zr, Hf or Pd, and no gap or binding energy was checked.", "properties": {"barrier for electrons": {"bar": "missed, with only five measured junctions and four independent changes, where it asks for six of each (their error in a change was 0.13 eV, against 0.29 for predicting none)", "least_change_taken_as_resolved": "0.3 eV"}}, "failed": {"barrier for holes": "an error in a change of 1.12 eV, against a bar of 0.35 and 1.07 for predicting no change, mostly through three doubtful measurements among nine"}}, "first": {"name": "HfSe2", "formula": "HfSe2", "structure_type": "octahedra, like CdI₂", "edges_against_the_facing_vacuum_eV": {"r2SCAN": {"valence": -5.887, "conduction": -4.928}, "HSE06": {"valence": -6.115, "conduction": -4.794}, "HSE06_with_spin_orbit_shift": {"valence": -5.924, "conduction": -4.792}}, "edges_in_this_cell's_zone": ["Γ", "M"], "gap_eV": 1.132, "least_direct_gap_eV": 2.052, "vacuum_rise_from_far_to_facing_side_eV": -0.0, "before_relaxing": {"symbols": ["Se", "Hf", "Se"], "cell": [[3.861, 0.0, 0.0], [-1.9305, 3.343724, 0.0], [0.0, 0.0, 17.046895]], "positions": [[-0.0, 2.229149, 7.0], [0.0, 0.0, 8.523448], [1.9305, 1.114575, 10.046895]]}, "relaxed": {"symbols": ["Se", "Hf", "Se"], "cell": [[3.752469, 0.0, 0.0], [-1.876235, 3.249734, 0.0], [0.0, 0.0, 17.114778]], "positions": [[-0.0, 2.166489, 7.0], [-0.0, 0.0, 8.557389], [1.876235, 1.083245, 10.114778]]}}, "second": {"name": "WSSe", "formula": "WSeS", "structure_type": "trigonal prisms, like MoS₂", "edges_against_the_facing_vacuum_eV": {"r2SCAN": {"valence": -5.272, "conduction": -3.432}, "HSE06": {"valence": -5.459, "conduction": -3.272}, "HSE06_with_spin_orbit_shift": {"valence": -5.229, "conduction": -3.325}}, "edges_in_this_cell's_zone": ["K", "K"], "gap_eV": 1.904, "least_direct_gap_eV": 1.904, "vacuum_rise_from_far_to_facing_side_eV": -0.709, "before_relaxing": {"symbols": ["S", "W", "Se"], "cell": [[3.1702, 0.0, 0.0], [-1.5851, 2.745474, 0.0], [0.0, 0.0, 17.387262]], "positions": [[0.0, 1.830316, 7.0], [0.0, 0.0, 8.583144], [0.0, 1.830316, 10.387262]]}, "relaxed": {"symbols": ["S", "W", "Se"], "cell": [[3.237731, 0.0, 0.0], [-1.618866, 2.803957, 0.0], [0.0, 0.0, 17.230382]], "positions": [[-0.0, 1.869305, 7.0], [-0.0, 0.0, 8.529773], [-0.0, 1.869305, 10.230382]]}}, "alignment": "type II, with electrons in HfSe₂ and holes in WSSe, 0.51 eV apart", "barriers_from_first_into_second_eV": {"electron": 1.397, "hole": -0.625}, "stack": {"principal_strains": [[-0.0018, -0.0018], [0.0019, 0.0019]], "spacing_A": 3.511, "rigid_binding_meV_per_A2": 15.78, "rise_of_second_sheet_by_the_dipole_eV": -0.07, "before_relaxing": {"symbols": ["Se", "Hf", "Se", "Se", "Hf", "Se", "Se", "Hf", "Se", "S", "W", "Se", "S", "W", "Se", "S", "W", "Se", "S", "W", "Se"], "cell": [[6.487476, 0.0, 0.0], [-3.243737, 5.618318, 0.0], [0.0, 0.0, 23.62116]], "positions": [[2.162492, 3.745545, 7.0], [1e-06, 3.745546, 8.557389], [1.081247, 1.872772, 10.114778], [2.162492, -0.0, 7.0], [0.0, 0.0, 8.557389], [-2.162491, 3.745545, 10.114778], [-1.081246, 1.872772, 7.0], [3.243738, 1.872773, 8.557389], [4.324984, -1e-06, 10.114778], [0.31, 2.042772, 16.62116], [-1.311869, 2.979159, 15.091387], [0.31, 2.042772, 13.390778], [3.553738, 2.042772, 16.62116], [1.931869, 2.979159, 15.091387], [3.553738, 2.042772, 13.390778], [-1.311868, 4.851932, 16.62116], [0.31, 0.17, 15.091387], [-1.311868, 4.851932, 13.390778], [1.93187, 4.851932, 16.62116], [3.553738, 0.17, 15.091387], [1.93187, 4.851932, 13.390778]]}, "relaxed": {"symbols": ["Se", "Hf", "Se", "Se", "Hf", "Se", "Se", "Hf", "Se", "S", "W", "Se", "S", "W", "Se", "S", "W", "Se", "S", "W", "Se"], "cell": [[6.487476, 0.0, 0.0], [-3.243737, 5.618318, 0.0], [0.0, 0.0, 23.85839]], "positions": [[2.162557, 3.746262, 7.000298], [6.9e-05, 3.746025, 8.559331], [1.084231, 1.872474, 10.117298], [2.162523, -0.000276, 7.0], [0.000297, 0.000344, 8.559877], [-2.163046, 3.744997, 10.121973], [5.406279, 1.873101, 7.000414], [3.243555, 1.872773, 8.557948], [1.07918, 5.620103, 10.120676], [0.309433, 2.042462, 16.85839], [-1.312927, 2.979639, 15.329848], [0.3067, 2.043713, 13.634649], [3.553395, 2.04237, 16.857799], [1.932002, 2.978206, 15.330001], [3.55344, 2.041861, 13.627784], [-1.312043, 4.851802, 16.857858], [0.310313, 0.169625, 15.329997], [-1.309787, 4.854047, 13.629341], [1.931763, 4.851395, 16.858056], [3.554492, 0.169805, 15.329318], [1.933748, 4.849677, 13.631335]]}}, "run_times": ["r²SCAN+rVV10 relaxation of a free sheet in VASP, on 9×9 k-points (3 atoms): 416 s on 16 vCPUs (AMD EPYC).", "r²SCAN and HSE06 bands of a free sheet in VASP, on 12×12 k-points (3 atoms): 106 s on 16 vCPUs (Intel Xeon).", "r²SCAN bands of a free sheet with spin–orbit coupling in VASP, on 24×24 k-points (3 atoms): 241 s on 16 vCPUs (AMD EPYC).", "r²SCAN+rVV10 relaxation of a free sheet in VASP, on 10×10 k-points (3 atoms): 328 s on 16 vCPUs (Intel Xeon).", "r²SCAN and HSE06 bands of a free sheet in VASP, on 18×18 k-points (3 atoms): 591 s on 16 vCPUs (AMD EPYC).", "r²SCAN bands of a free sheet with spin–orbit coupling in VASP, on 36×36 k-points (3 atoms): 524 s on 16 vCPUs (AMD EPYC).", "r²SCAN+rVV10 search for the stack's spacing in VASP, on 4×4 k-points (21 atoms): 681 s on 16 vCPUs (AMD EPYC).", "r²SCAN+rVV10 relaxation of the stack in VASP, on 4×4 k-points (21 atoms): 830 s on 16 vCPUs (AMD EPYC).", "r²SCAN+rVV10 energy and dipole of the stack in VASP, on 4×4 k-points (21 atoms): 351 s on 16 vCPUs (AMD EPYC).", "r²SCAN+rVV10 energy and dipole of the stack's lower sheet in VASP, on 4×4 k-points (9 atoms): 155 s on 16 vCPUs (AMD EPYC).", "r²SCAN+rVV10 energy and dipole of the stack's upper sheet in VASP, on 4×4 k-points (12 atoms): 359 s on 16 vCPUs (AMD EPYC)."]}